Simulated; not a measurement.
{"formula": "FeNi2Zn", "space_group": "P4/mmm", "property": "magnetic moments under pressure", "method": {"name": "r²SCAN, from cells of slightly less and more volume with the shape and atoms relaxed, at 0 K", "program": "dft", "known_error": "In our tests of r²SCAN on three strongly magnetic metals, the net moment's fall with pressure was within 12% of the measured one in two of them, but three times too small in YFe₂, and in 29 crystals whose d ln m/d ln V was 1 or more, another meta-GGA found no magnetic order in half, and typically differed by a factor of two in the rest."}, "notes": ["The remaining notes are on the crystal's structure and ground state.", "r²SCAN puts the magnetic metals Cr, Fe and Co too low in energy beside many of their compounds, so one that has been made can seem unstable, most of all where that element is among its competing phases.", "r²SCAN can give a metal moments that are too large, or that the real one lacks, and can choose the wrong order."], "caution": "The crystal's structure or ground state is in some doubt; see the notes after the results.", "structure": {"cell": {"a": 2.596, "c": 6.784}, "sites": [["Fe", "1a", 0, 0, 0], ["Ni", "2h", 0.5, 0.5, 0.2468], ["Zn", "1b", 0, 0, 0.5]], "relaxed_in": "r²SCAN", "starting_structure": "a calculated one from the Alexandria database"}, "values": {"log_moment_slope_with_log_volume": 0.61, "hydrostatic_bulk_modulus_GPa": 176}, "ground_state": {"method": "r²SCAN", "program": "dft", "energy_above_hull_meV_per_atom": 27, "magnetic_order": "ferromagnetic", "kind_of_order_is_decided_in_this_method": false}, "notes_on_the_results": {"notes": ["With 2% less and more volume (steps of 0.02 in ln V), and the shape and atoms relaxed, in the same magnetic order, the pressure changes by +3.70 and −3.36 GPa, which is a bulk modulus of 176 GPa. Each 1% of volume changes a by 0.37% and c by 0.26%.", "The integral of the spin density's size, which is 1.14 μB per atom, changes by −1.22% when squeezed and by +1.21% when stretched, so d ln m/d ln V is 0.61. The net moment changes by −0.041 and +0.040 μB per formula unit.", "The remaining notes are on the crystal's structure and ground state.", "The magnetic order is undecided, since the lowest states are too close to rank with confidence."]}, "run_times": {"this_property": ["r²SCAN relaxation in a fixed cell, 5 runs (4 atoms, 4,536 k-points, spin-polarised): from 8 s (1 step) to 40 s (3 steps) on 16 vCPUs, summing to 92 s."]}}